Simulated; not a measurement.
{"series": "Scattering at RuAl(100), ending in Al, with roughness on the atoms' scale", "what_changes": "the roughness", "about": "These values are gathered from the members' own records, and the series may have further members that aren't given here. A pair of members is compared in the methods that have both. The methods disagree on it if two put it in opposite orders, each by more than any stated margin, and it's otherwise too close to tell if one is within that margin. Signs are counted likewise. A percentage is null where the mean size is within the margin. Agreement between methods doesn't show that they're right.", "quantities": [{"quantity": "drift_lost", "methods_and_checks": ["Plane-wave PAW DFT in the DFT code gave the probabilities with which the face reflects each Bloch state at the Fermi level of a half-infinite crystal into each other one. Boltzmann's equation then gave what that costs a current along the face, with the crystal's own band velocities and one mean free path for all states. Nothing is fitted. Structures were relaxed in r²SCAN (with rVV10 under a sheet), in cells about 1 nm wide, but for steps and ordered layers. A learned potential first relaxed any defects and roughness, and annealed or melted any cover that was laid at random, which may have ordered. All methods share those structures. Faces and their endings were chosen by their geometry, and not by their energies. drift_lost is 0 for a face that keeps every electron's velocity along it, and 1 for a diffuse one, and it passes 1 where electrons are turned back. One minus it is the specularity that gives a thick film the same resistivity under Fuchs' boundary condition on this crystal's own Fermi surface. That isn't the one that the free-electron formula would fit, nor the share that keeps its wavevector. The added resistivity times the thickness is for one such face on a film that is much thicker than the mean free path, and doesn't depend on that path. Both are means over the current's directions in the face, unless one is named. A point defect's cross-section is the rise in drift_lost over the flat bare face's, times the area for each defect. The atoms are frozen. Left out are roughness on scales beyond the cell, any conduction by surface states or by a covering layer itself, collisions while an electron lingers at the face, and a thin film's own quantised bands. This method missed its lab check. The main method differed from 14 measured rises in resistivity of thin single-crystal films, of 6 elemental metals, by a factor of 1.8 on average (all too low), with a guessed roughness or cover and the other face diffuse. In the one magnet it was over fourfold too low. It differed from 12 measured effects of covering or roughening a face by a factor of 2.0 on average, and on differences between one metal's covers did hardly better than predicting none. Nearly all of those measurements are from one laboratory. No compound has a firm check. Earlier calculations of scattering at faces missed too. For adsorbates in eight small cells, a cutoff of 570 eV, a thicker slab and a denser self-consistent mesh each moved drift_lost by at most 1.5%, four times the summed k-points by at most 3% (but one bare face's by 7%), and a deeper and finer relaxation by at most 6%. Cells 1.5 times as wide moved it by at most 3% for four rough faces and by +13% for an oxidised one, and raised four lone adsorbates' cross-sections by 0 to 23%. A smearing of 0.2 eV can itself change a face's reflections. Quantum wave packets, in tight-binding models fitted to DFT, were run on wide unrelaxed films 4 to 10 nm thick, with a lifetime of 15 fs. Their rise over the bulk's resistivity was the following multiple of this model's for the same finite film: 1.07 to 1.4 for rough Cu(111) and Cu(100), 1.4 to 1.6 for rough Rh(111), 1.6 to 2.4 for rough Mo(100), 0.8 to 0.9 for flat Cu(111), 1.2 to 1.3 for flat Rh(111), and 1.6 to 1.9 for flat Mo(100). On flat Cu(100) they gave a rise of 2 to 4%, where this model gives under 0.5%."], "members": [{"member": "flat and bare", "r²SCAN": 0.014, "PBEsol": 0.013, "LAK": 0.014}, {"member": "half of a further layer, on random sites", "note": "A whole layer of the conductor is 2.98 Å thick. Its own record has a doubt."}, {"member": "half of a further layer, as a strip between two straight steps", "note": "A whole layer of the conductor is 2.98 Å thick. Its steps are about 14.9 Å apart.", "r²SCAN": 0.26, "PBEsol": 0.271, "LAK": 0.255}]}]}